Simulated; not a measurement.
{"formula": "FeTaTe2", "space_group": "P2_1/c", "property": "electric field gradients and quadrupole couplings", "method": {"name": "r²SCAN+rVV10", "program": "dft", "known_error": "In our tests on 74 crystals, none a known magnet or with a U, 83 quadrupole couplings lay typically 10% from the measured ones, but small ones can be far off, and in four salts with nearly degenerate d orbitals Fe's Mössbauer splittings were mostly 1.6 to 3 times too large."}, "notes": ["The gradients are for atoms at rest. Vzz is the tensor's principal value of largest size. A coupling is the size of eQVzz/h, for the isotope's tabulated quadrupole moment Q (Stone, IAEA, INDC(NDS)-0833, 2021). A site's number counts its element's sites in the structure's order.", "Spin–orbit coupling is left out, which can move the gradients at and beside Ta and Te. In our tests it moved some heavy elements' by next to nothing, and Bi's in Bi₂Se₃ by over half.", "The gradients are those of the magnetic state, whose order, uneven filling of the orbitals or slight distortion can give a site a gradient or an asymmetry that the structure's symmetry forbids. Where it makes a site's atoms differ, the largest is given. An NQR line leaves out the hyperfine field of that order, which would split it.", "The remaining notes are on the crystal's structure and ground state.", "r²SCAN+rVV10 can give a metal moments that are too large, or that the real one lacks, and can choose the wrong order.", "r²SCAN puts the magnetic metals Cr, Fe and Co too low in energy beside many of their compounds, so this crystal's energy above the hull may be too high."], "caution": "Some of these results are doubtful; see the notes after them.", "structure": {"cell": {"a": 8.267, "b": 6.319, "c": 8.023, "beta": 116.02}, "sites": [["Fe", "4e", 0.1021, 0.1421, 0.059], ["Ta", "4e", 0.0208, 0.528, 0.8225], ["Te", "4e", 0.232, 0.75, 0.6495], ["Te", "4e", 0.3072, 0.24, 0.9016]], "relaxed_in": "r²SCAN+rVV10", "starting_structure": "a calculated one from the Alexandria database"}, "values": {"sites": {"Fe": {"Vzz_1e21_V_per_m2": 5.11, "asymmetry": 0.21}, "Ta": {"Vzz_1e21_V_per_m2": 22.1, "asymmetry": 0.87, "Vzz_axis": "at 88° to its shortest bond (to Fe)", "isotope": "181Ta", "quadrupole_coupling_size_MHz": 1693, "highest_NQR_line_MHz": 333}, "Te1": {"Vzz_1e21_V_per_m2": 13.3, "asymmetry": 0.4}, "Te2": {"Vzz_1e21_V_per_m2": -9.3, "asymmetry": 0.93}}}, "ground_state": {"method": "r²SCAN+rVV10", "program": "dft", "energy_above_hull_meV_per_atom": 48, "magnetic_order": "ferromagnetic", "kind_of_order_is_decided_in_this_method": false}, "notes_on_the_results": {"notes": ["By Löwdin's projections, Ta's d orbitals hold 4.21 electrons, and dxy + dx²−y² − (dxz + dyz)/2 − dz² is +0.14, with z along the axis of Vzz. These counts move charge from anions to cations, so they compare only between sites with like neighbours, and to about 0.03 electron. A positive imbalance makes Vzz more positive, but uneven p orbitals, which aren't counted, often outweigh it.", "At Fe, Te1 and Te2, a coarser mesh of k-points may change the gradient by up to a quarter, or by 0.04 × 10²¹ V/m² where it is small.", "Where the asymmetry is near 1, Vzz's sign and axis say little.", "The remaining notes are on the crystal's structure and ground state.", "The magnetic order is undecided, since the lowest states are too close to rank with confidence."]}, "run_times": {"this_property": ["r²SCAN+rVV10 single point with electric field gradients, 2 runs (16 atoms, spin-polarised): 1.9 min (240 k-points) and 3.4 min (560 k-points) on 16 vCPUs (AMD EPYC).", "r²SCAN+rVV10 single point (16 atoms, 240 k-points, spin-polarised): 3.0 min on 16 vCPUs (AMD EPYC).", "Together these used 2.2 vCPU-hours."]}}